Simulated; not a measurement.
{"formula": "Hf3ZnN", "space_group": "C2/m", "property": "relaxed structure and formation energy", "method": {"name": "r²SCAN", "program": "dft", "known_error": "On compounds other than oxides and halides in our tests, it missed measured formation enthalpies by 0.06 eV per atom and volumes by 1.6% on average. Its competing phases and elements may have used any of our builds. Put on one zero, their energies agreed within 0.13 meV per atom in nine of ten, but about one magnetic run in fifty ended in another state."}, "notes": ["A learned potential took the relaxation's first steps, and DFT finished it. No distortion of lower symmetry was looked for, except any that an order of spins or orbitals brings, so the crystal may be unstable against one.", "The values with spin–orbit coupling rest on a further run, with no atom moved. All the others leave it out.", "The hull is built from a list of measured and predicted phases of these elements, in the same method. Most of those were relaxed by a learned potential and then loosely by DFT, which in a few left the potential's cell as it was.", "In our tests the cohesive energies of 22 transition metals missed by 0.4 eV per atom on average, and a compound carries its elements' errors in proportion.", "The states at the Fermi level are averaged over about 0.1 eV.", "A label such as Hf1 counts that element's sites, in the structure's order.", "The formation energy is relative to hcp Hf, hcp Zn and N₂ molecules."], "values": {"formation_energy_eV_per_atom": -0.905, "energy_above_hull_meV_per_atom": 75, "cohesive_energy_eV_per_atom": 5.97, "band_gap_eV": 0.0, "states_at_fermi_level_per_eV_per_atom": 0.3, "unenhanced_sommerfeld_coefficient_mJ_per_K2_per_mol_of_atoms": 0.7, "density_g_per_cm3": 12.4, "volume_Å3_per_atom": 16.46, "magnetic_order": "none", "formation_energy_with_spin_orbit_eV_per_atom": -0.905, "band_gap_with_spin_orbit_eV": 0.0, "states_at_fermi_level_with_spin_orbit_per_eV_per_atom": 0.29, "dimensions_of_bonding": 3, "is_polar": false, "nearest_neighbours_Å": {"Hf–N": 2.18, "Zn–Zn": 2.55}, "neighbours": {"Hf1": "2 N at 2.18 and 2.22 Å (90° apart), 3 Zn (2 at 2.89 and 1 at 3.23 Å) and 10 Hf at 3.09 to 3.31 Å", "Hf2": "1 N at 2.21 Å, 5 Zn (2 at 2.76, 1 at 2.93 and 2 at 3.25 Å) and 8 Hf at 3.06 to 3.31 Å", "Hf3": "3 N (1 at 2.24 and 2 at 2.27 Å), 1 Zn at 2.91 Å and 11 Hf at 3.04 to 3.48 Å", "Zn": "1 Zn at 2.55 Å and 9 Hf at 2.76 to 3.25 Å", "N": "6 Hf at 2.18 to 2.27 Å [NHf₆ octahedron, angles 85 to 95°]"}, "lowest_mixture_of_other_formulas": [{"formula": "Hf3N", "space_group": "P6_322", "share_of_atoms": 0.533, "formation_energy_eV_per_atom": -1.051, "structure_is_from": "Alexandria"}, {"formula": "Hf3Zn3N", "space_group": "Fd-3m", "share_of_atoms": 0.467, "formation_energy_eV_per_atom": -0.796, "structure_is_from": "the Materials Project"}], "energy_above_that_mixture_meV_per_atom": 28}, "structure": {"cell": {"a": 10.244, "b": 4.526, "c": 7.696, "beta": 112.63}, "sites": [["Hf", "4i", 0.11, 0, 0.2057], ["Hf", "4i", 0.1495, 0, 0.6534], ["Hf", "4i", 0.3571, 0, 0.0688], ["Zn", "4i", 0.4047, 0, 0.5688], ["N", "4i", 0.1206, 0, 0.923]], "relaxed_in": "r²SCAN", "before_relaxation": {"source": "a calculated one from the Alexandria database", "space_group": "C2/m", "cell": {"a": 10.28, "b": 4.555, "c": 7.745, "beta": 112.94}, "sites": [["Hf", "4i", 0.1098, 0, 0.2045], ["Hf", "4i", 0.149, 0, 0.6548], ["Hf", "4i", 0.3581, 0, 0.0687], ["Zn", "4i", 0.4029, 0, 0.5681], ["N", "4i", 0.1215, 0, 0.9237]]}}, "notes_on_the_results": {"notes": ["Through its 2 N, Hf1 shares an edge with 1 Hf, and corners with 8 Hf (Hf–N–Hf 88 to 177°). Through its 1 N, Hf2 shares corners with 5 Hf (Hf–N–Hf 88 to 175°). Through its 3 N, Hf3 shares edges with 2 Hf, and corners with 11 Hf (Hf–N–Hf 88 to 177°). That count leaves out Zn.", "The crystal lies 75 meV per atom above another structure of this formula, one from the Materials Project in space group Cmcm. That structure has a formation energy of −0.980 eV per atom and 16.3 Å³ per atom, and is listed with 10 atoms in its primitive cell. On its own mesh of k-points, that structure's gap is zero in r²SCAN.", "No lower state came from starting with parallel spins.", "It has no gap, as the valence and conduction bands overlap, by at least 0.40 eV.", "With spin–orbit coupling it has no gap, as the valence and conduction bands overlap by at least 0.35 eV. Without it there is none, as they overlap by at least 0.40 eV. The two overlaps come from different k-points, so a change in them needn't all be the coupling's."]}, "run_times": {"relaxation_and_ground_state": ["The learned potential PET-MAD, first guess at the structure, which DFT may not use (10 atoms): 11 s on 4 vCPUs (AMD EPYC).", "r²SCAN single point, 2 runs (10 atoms): 17 s (240 k-points, light settings) and 19 s (72 k-points, spin-polarised) on 4 vCPUs (AMD EPYC).", "r²SCAN single point, 3 runs (10 atoms): from 12 s to 13 s (both of those: 240 k-points, spin-polarised, light settings) on 16 vCPUs (AMD EPYC), summing to 38 s.", "r²SCAN relaxation (10 atoms, 240 k-points, 6 steps): 14 s on 16 vCPUs (AMD EPYC).", "r²SCAN single point with band energies, 3 runs (10 atoms, 300 k-points): from 11 s (bands at 53 k-points) to 44 s (bands at 1,356 k-points) on 16 vCPUs (AMD EPYC), summing to 75 s.", "r²SCAN single point with band energies (10 atoms, 300 k-points, bands at 24 k-points): 28 s on 4 vCPUs (AMD EPYC).", "r²SCAN single point with density of states (10 atoms, 108 k-points, 864-point k-mesh for the density of states): 15 s on 16 vCPUs (AMD EPYC).", "r²SCAN+SOC single point with density of states (10 atoms, 108 k-points, 864-point k-mesh for the density of states): 46 s on 16 vCPUs (AMD EPYC).", "r²SCAN+SOC single point with band energies (10 atoms, 108 k-points, bands at 13 k-points): 18 s on 16 vCPUs (AMD EPYC).", "Together these used 60 vCPU-minutes."]}}